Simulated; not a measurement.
{"formula": "Tl2Ag2USe4", "space_group": "C2/m", "property": "relaxed structure and formation energy", "method": {"name": "r²SCAN+rVV10", "program": "dft", "known_error": "On compounds of Pa to Cm in our tests, with or without rVV10, it missed over 50 measured formation enthalpies by 0.07 to 0.08 eV per atom and 147 volumes by 2.2% on average. Its competing phases and elements may have used any of our builds. Put on one zero, their energies agreed within 0.13 meV per atom in nine of ten, but about one magnetic run in fifty ended in another state."}, "notes": ["A learned potential took the relaxation's first steps, and DFT finished it. No distortion of lower symmetry was looked for, except any that an order of spins or orbitals brings, so the crystal may be unstable against one.", "The values with spin–orbit coupling rest on a further run, with no atom moved and the spins started along c. All the others leave it out. With Pa to Cm we haven't tested the coupling's effect on the formation energy against measurement, and it can differ much between functionals and between programs.", "The hull is built from a list of measured and predicted phases of these elements, in the same method. Most of those were relaxed by a learned potential and then loosely by DFT, which in a few left the potential's cell as it was.", "In our tests the cohesive energies of 22 transition metals missed by 0.4 eV per atom on average, and a compound carries its elements' errors in proportion.", "In our tests the cohesive energies of Th to Cm missed by up to 1 eV per atom.", "Without spin–orbit coupling, which lowers free atoms of Tl, Pb, Bi and Po, the cohesive energy is too high.", "A label such as Se1 counts that element's sites, in the structure's order.", "A crystal with this formula and space group has been made, but this one began from another, predicted structure, and needn't have the same arrangement of atoms.", "The formation energy is relative to hcp Tl, fcc Ag, α-U and trigonal Se.", "A partly filled 5f shell has several states in r²SCAN, and a calculation can end in one that is up to 0.1 eV per atom above the lowest, with another gap and another ranking of the magnetic orders.", "The moments on uranium are the spins alone, without the orbital moment, which opposes the spin and is usually as large or larger. The real moments on uranium, and their order, may be quite different, or they may vanish.", "Uranium has no stable isotope, so this crystal is radioactive.", "Its gap is called direct or indirect in the zone of the magnetic cell, which is twice as large as the crystal's primitive cell and folds its bands. r²SCAN puts the filled 5f levels of uranium too high and the empty ones too low, so the real gap may be much wider than r²SCAN's.", "With spin–orbit coupling a gap in r²SCAN+rVV10 is usually too narrow, so it needn't be nearer the real one than the gap without.", "r²SCAN+rVV10 can choose the wrong magnetic order, or give one to a crystal that really has none."], "caution": "Some of these results are doubtful; see the notes after them.", "structure": {"cell": {"a": 15.281, "b": 4.238, "c": 7.852, "beta": 111.31}, "sites": [["Tl", "4i", 0.135, 0, 0.5756], ["Ag", "4i", 0.3174, 0, 0.0162], ["U", "2a", 0, 0, 0], ["Se", "4i", 0.1969, 0, 0.2064], ["Se", "4i", 0.4926, 0, 0.2426]], "relaxed_in": "r²SCAN+rVV10", "before_relaxation": {"source": "a calculated one from the Alexandria database", "space_group": "C2/m", "cell": {"a": 15.42, "b": 4.247, "c": 8.011, "beta": 110.89}, "sites": [["Tl", "4i", 0.1366, 0, 0.5775], ["Ag", "4i", 0.3195, 0, 0.0185], ["U", "2a", 0, 0, 0], ["Se", "4i", 0.1952, 0, 0.2029], ["Se", "4i", 0.494, 0, 0.2383]]}}, "values": {"formation_energy_eV_per_atom": -0.758, "energy_above_hull_meV_per_atom": 14, "cohesive_energy_eV_per_atom": 3.85, "band_gap_eV": 0.79, "gap_is_direct": false, "least_direct_gap_eV": 0.86, "density_g_per_cm3": 8.26, "volume_Å3_per_atom": 26.32, "magnetic_order": "antiferromagnetic", "kind_of_order_is_decided_in_this_method": true, "net_moment_μB_per_formula_unit": 0.0, "formation_energy_with_spin_orbit_eV_per_atom": -0.725, "band_gap_with_spin_orbit_eV": 0.59, "dimensions_of_bonding": 3, "is_polar": false, "nearest_neighbours_Å": {"Ag–Se": 2.62, "U–Se": 2.85, "Tl–Se": 3.29}, "neighbours": {"Tl": "7 Se at 3.29 to 3.51 Å and 3 Ag (1 at 3.57 and 2 at 3.69 Å)", "Ag": "4 Se (1 at 2.62, 2 at 2.70 and 1 at 2.76 Å), 2 Ag at 2.90 Å, 2 U at 3.54 Å and 3 Tl (1 at 3.57 and 2 at 3.69 Å) [AgSe₄ tetrahedron, angles 103 to 116°]", "U": "6 Se (2 at 2.85 and 4 at 2.88 Å) [USe₆ octahedron, angles 85 to 95°]", "Se1": "3 Ag (2 at 2.70 and 1 at 2.76 Å), 1 U at 2.85 Å and 3 Tl (2 at 3.29 and 1 at 3.36 Å)", "Se2": "1 Ag at 2.62 Å, 2 U at 2.88 Å and 4 Tl (2 at 3.45 and 2 at 3.51 Å)"}, "shortest_distances_of_other_pairs_Å": {"Tl–Tl": 3.86}, "lowest_mixture_of_other_formulas": [{"formula": "TlAgUSe3", "space_group": "Cmcm", "share_of_atoms": 0.667, "formation_energy_eV_per_atom": -0.97, "structure_is_from": "OQMD"}, {"formula": "TlAgSe", "space_group": "Pnma", "share_of_atoms": 0.333, "formation_energy_eV_per_atom": -0.304, "structure_is_from": "the Materials Project"}], "energy_above_that_mixture_meV_per_atom": -11}, "measured": ["Measured: volume 25.67 Å³/atom (100 K, diffraction)."], "notes_on_the_results": {"notes": ["Through its 7 Se, Tl shares faces with 3 Tl and 1 U, edges with 4 Tl, 3 Ag and 1 U, and corners with 7 Ag and 6 U. Through its 4 Se, Ag shares edges with 3 Tl, 2 Ag and 2 U, and corners with 7 Tl, 2 Ag (Ag–Se–Ag 103°) and 1 U. Through its 6 Se, U shares faces with 2 Tl, edges with 2 Tl, 4 Ag and 2 U, and corners with 12 Tl and 2 Ag.", "The crystal lies 14 meV per atom above another structure of this formula, a measured one (COD 4325666) in space group C2/m too but with its atoms arranged differently. That structure has a formation energy of −0.772 eV per atom and 26.0 Å³ per atom, and is listed with 9 atoms in its primitive cell. On its own mesh of k-points, that structure's gap is 0.6 eV in r²SCAN+rVV10 (a full calculation may find another magnetic order, and a gap that differs by about 1 eV).", "Spin–orbit coupling changes the gap by at most a third, and on average narrows the direct gaps by under a third of the least one, so the bands are taken not to be inverted by it. Its band edges weren't searched for again with spin–orbit coupling, so its gap with that may be too wide."]}, "run_times": {"relaxation_and_ground_state": ["The learned potential PET-OMat, first guess at the structure, which DFT may not use (9 atoms): 10 s on 4 vCPUs (Intel Xeon).", "r²SCAN+rVV10 single point (9 atoms, 48 k-points, spin-polarised): 38 s on 4 vCPUs (Intel Xeon).", "r²SCAN+rVV10 single point, 14 runs (light settings): from 4 s (9 atoms, 200 k-points) to 3.4 min (36 atoms, 90 k-points, spin-polarised) on 16 vCPUs, summing to 12 min.", "r²SCAN+rVV10 relaxation, 2 runs (9 atoms, spin-polarised): 1.7 min (432 k-points, 4 steps) and 2.0 min (200 k-points, 8 steps) on 16 vCPUs (AMD EPYC).", "r²SCAN+rVV10 relaxation, 2 runs (18 atoms, spin-polarised): 23 min (100 k-points, 2 steps) and 28 min (48 k-points, 9 steps) on 32 vCPUs (Intel Xeon).", "r²SCAN+rVV10 relaxation, with its SCF unconverged, 2 runs (18 atoms, spin-polarised): 5.2 min (48 k-points) and 8.8 min (100 k-points) on 16 vCPUs (Intel Xeon).", "r²SCAN+rVV10 single point with band energies, 4 runs (18 atoms, spin-polarised): from 46 s (100 k-points, bands at 59 k-points) to 2.0 min (100 k-points, bands at 15 k-points) on 16 vCPUs, summing to 5.7 min.", "r²SCAN+rVV10+SOC single point with band energies (18 atoms, 36 k-points, bands at 13 k-points): 6.2 min on 16 vCPUs (Intel Xeon).", "Together these used 38 vCPU-hours."]}}